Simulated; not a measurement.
{"series": "surface segregation, as the face changes (dopant: Ga; crystal: Ge; cover: H)", "what_changes": "the face", "about": "These values are gathered from the members' own records, and the series may have further members that aren't given here. A pair of members is compared in the methods that have both. The methods disagree on it if two put it in opposite orders, each by more than any stated margin, and it's otherwise too close to tell if one is within that margin. Signs are counted likewise. A percentage is null where the mean size is within the margin. Agreement between methods doesn't show that they're right.", "quantities": [{"quantity": "the segregation energy from a deep layer to the lowest site in the outermost layer of the atoms that it replaces, with any cover left in place, in eV", "methods_and_checks": ["Plane-wave PAW DFT on slabs in the DFT code, with no zero-point terms. The structures were relaxed with r²SCAN+rVV10, and any other method is a single point on those. This sort of step missed our check against measurements. Against 6 measured segregation enthalpies on Si(001) and Ge(001), r²SCAN+rVV10 was off by 0.29 eV on average (53% of their mean size), and too low in 4. On the same structures the error was 0.30 eV (53%) in HSE06-D3(BJ), 0.26 eV (47%) in rev-vdW-DF2, 0.28 eV (51%) in RPBE. Of 9 differences over 0.3 eV between those cases, r²SCAN+rVV10 had the right sign in 8, and was off by 0.39 eV (72%) on average. The references are all one laboratory's, from growth that may not have reached equilibrium, and no compound was checked. RPBE has no dispersion term, so can put a state that dispersion binds, as it does a large adsorbed molecule, far too high. The methods' agreement is therefore also counted without it. "], "members": [{"member": "(001)-2×1, in a cell of four dimers", "r²SCAN+rVV10": 0.23, "HSE06-D3(BJ)": 0.22, "rev-vdW-DF2": 0.17, "RPBE": 0.13}, {"member": "(110)", "r²SCAN+rVV10": 0.28, "HSE06-D3(BJ)": 0.32, "rev-vdW-DF2": 0.21, "RPBE": 0.2}, {"member": "(111)", "r²SCAN+rVV10": 0.22, "HSE06-D3(BJ)": 0.23, "rev-vdW-DF2": 0.19, "RPBE": 0.19}], "agreement": {"margin": 0.03, "all methods but RPBE": {"on_each_member's_sign": {"agree": 3, "disagree": 0}, "on_each_pair's_order": {"agree": 1, "disagree": 0, "too_close_to_tell": 2}}, "all methods": {"on_each_member's_sign": {"agree": 3, "disagree": 0}, "on_each_pair's_order": {"agree": 1, "disagree": 0, "too_close_to_tell": 2}}, "HSE06-D3(BJ) against r²SCAN+rVV10": {"on_each_member's_sign": {"agree": 3, "disagree": 0}, "on_each_pair's_order": {"agree": 2, "disagree": 0, "too_close_to_tell": 1}, "mean_difference": 0.0133, "mean_absolute_difference_as_percent_of_the_mean_size": 8.2, "mean_absolute_difference_in_changes_between_members_as_percent_of_their_mean_size": 83.3}, "rev-vdW-DF2 against r²SCAN+rVV10": {"on_each_member's_sign": {"agree": 3, "disagree": 0}, "on_each_pair's_order": {"agree": 1, "disagree": 0, "too_close_to_tell": 2}, "mean_difference": -0.0533, "mean_absolute_difference_as_percent_of_the_mean_size": 21.9, "mean_absolute_difference_in_changes_between_members_as_percent_of_their_mean_size": 66.7}, "RPBE against r²SCAN+rVV10": {"on_each_member's_sign": {"agree": 3, "disagree": 0}, "on_each_pair's_order": {"agree": 1, "disagree": 0, "too_close_to_tell": 2}, "mean_difference": -0.07, "mean_absolute_difference_as_percent_of_the_mean_size": 28.8, "mean_absolute_difference_in_changes_between_members_as_percent_of_their_mean_size": 116.7}}}, {"quantity": "the segregation energy from a deep layer to the lowest site in the second outermost layer of the atoms that it replaces, with any cover left in place, in eV", "methods_and_checks": ["Plane-wave PAW DFT on slabs in the DFT code, with no zero-point terms. The structures were relaxed with r²SCAN+rVV10, and any other method is a single point on those. This sort of step missed our check against measurements. Against 6 measured segregation enthalpies on Si(001) and Ge(001), r²SCAN+rVV10 was off by 0.29 eV on average (53% of their mean size), and too low in 4. On the same structures the error was 0.30 eV (53%) in HSE06-D3(BJ), 0.26 eV (47%) in rev-vdW-DF2, 0.28 eV (51%) in RPBE. Of 9 differences over 0.3 eV between those cases, r²SCAN+rVV10 had the right sign in 8, and was off by 0.39 eV (72%) on average. The references are all one laboratory's, from growth that may not have reached equilibrium, and no compound was checked. RPBE has no dispersion term, so can put a state that dispersion binds, as it does a large adsorbed molecule, far too high. The methods' agreement is therefore also counted without it. "], "members": [{"member": "(001)-2×1, in a cell of four dimers", "r²SCAN+rVV10": 0.15, "HSE06-D3(BJ)": 0.15, "rev-vdW-DF2": 0.13, "RPBE": 0.12}, {"member": "(110)", "r²SCAN+rVV10": 0.09, "HSE06-D3(BJ)": 0.1, "rev-vdW-DF2": 0.08, "RPBE": 0.08}, {"member": "(111)", "r²SCAN+rVV10": 0.11, "HSE06-D3(BJ)": 0.13, "rev-vdW-DF2": 0.09, "RPBE": 0.09}], "agreement": {"margin": 0.03, "all methods but RPBE": {"on_each_member's_sign": {"agree": 3, "disagree": 0}, "on_each_pair's_order": {"agree": 1, "disagree": 0, "too_close_to_tell": 2}}, "all methods": {"on_each_member's_sign": {"agree": 3, "disagree": 0}, "on_each_pair's_order": {"agree": 1, "disagree": 0, "too_close_to_tell": 2}}, "HSE06-D3(BJ) against r²SCAN+rVV10": {"on_each_member's_sign": {"agree": 3, "disagree": 0}, "on_each_pair's_order": {"agree": 1, "disagree": 0, "too_close_to_tell": 2}, "mean_difference": 0.01, "mean_absolute_difference_as_percent_of_the_mean_size": 8.6, "mean_absolute_difference_in_changes_between_members_as_percent_of_their_mean_size": 33.3}, "rev-vdW-DF2 against r²SCAN+rVV10": {"on_each_member's_sign": {"agree": 3, "disagree": 0}, "on_each_pair's_order": {"agree": 2, "disagree": 0, "too_close_to_tell": 1}, "mean_difference": -0.0167, "mean_absolute_difference_as_percent_of_the_mean_size": 14.3, "mean_absolute_difference_in_changes_between_members_as_percent_of_their_mean_size": 16.7}, "RPBE against r²SCAN+rVV10": {"on_each_member's_sign": {"agree": 3, "disagree": 0}, "on_each_pair's_order": {"agree": 1, "disagree": 0, "too_close_to_tell": 2}, "mean_difference": -0.02, "mean_absolute_difference_as_percent_of_the_mean_size": 17.1, "mean_absolute_difference_in_changes_between_members_as_percent_of_their_mean_size": 33.3}}}, {"quantity": "the segregation energy from a deep layer to a bare top site, whose covering atom goes to the gas as half a molecule, in eV", "methods_and_checks": ["Plane-wave PAW DFT on slabs in the DFT code, with no zero-point terms. The structures were relaxed with r²SCAN+rVV10, and any other method is a single point on those. This sort of step missed our check against measurements. Against 6 measured segregation enthalpies on Si(001) and Ge(001), r²SCAN+rVV10 was off by 0.29 eV on average (53% of their mean size), and too low in 4. On the same structures the error was 0.30 eV (53%) in HSE06-D3(BJ), 0.26 eV (47%) in rev-vdW-DF2, 0.28 eV (51%) in RPBE. Of 9 differences over 0.3 eV between those cases, r²SCAN+rVV10 had the right sign in 8, and was off by 0.39 eV (72%) on average. The references are all one laboratory's, from growth that may not have reached equilibrium, and no compound was checked. RPBE has no dispersion term, so can put a state that dispersion binds, as it does a large adsorbed molecule, far too high. The methods' agreement is therefore also counted without it. "], "members": [{"member": "(001)-2×1, in a cell of four dimers", "r²SCAN+rVV10": 0.26, "HSE06-D3(BJ)": 0.03, "rev-vdW-DF2": 0.34, "RPBE": 0.3}, {"member": "(110)", "r²SCAN+rVV10": 0.12, "HSE06-D3(BJ)": -0.07, "rev-vdW-DF2": 0.15, "RPBE": 0.07}, {"member": "(111)", "r²SCAN+rVV10": 0.28, "HSE06-D3(BJ)": 0.07, "rev-vdW-DF2": 0.36, "RPBE": 0.31}], "agreement": {"margin": 0.03, "all methods but RPBE": {"on_each_member's_sign": {"agree": 1, "disagree": 1, "too_close_to_tell": 1}, "on_each_pair's_order": {"agree": 2, "disagree": 0, "too_close_to_tell": 1}}, "all methods": {"on_each_member's_sign": {"agree": 1, "disagree": 1, "too_close_to_tell": 1}, "on_each_pair's_order": {"agree": 2, "disagree": 0, "too_close_to_tell": 1}}, "HSE06-D3(BJ) against r²SCAN+rVV10": {"on_each_member's_sign": {"agree": 1, "disagree": 1, "too_close_to_tell": 1}, "on_each_pair's_order": {"agree": 2, "disagree": 0, "too_close_to_tell": 1}, "mean_difference": -0.21, "mean_absolute_difference_as_percent_of_the_mean_size": 95.5, "mean_absolute_difference_in_changes_between_members_as_percent_of_their_mean_size": 25.0}, "rev-vdW-DF2 against r²SCAN+rVV10": {"on_each_member's_sign": {"agree": 3, "disagree": 0}, "on_each_pair's_order": {"agree": 2, "disagree": 0, "too_close_to_tell": 1}, "mean_difference": 0.0633, "mean_absolute_difference_as_percent_of_the_mean_size": 28.8, "mean_absolute_difference_in_changes_between_members_as_percent_of_their_mean_size": 31.3}, "RPBE against r²SCAN+rVV10": {"on_each_member's_sign": {"agree": 3, "disagree": 0}, "on_each_pair's_order": {"agree": 2, "disagree": 0, "too_close_to_tell": 1}, "mean_difference": 0.00667, "mean_absolute_difference_as_percent_of_the_mean_size": 18.2, "mean_absolute_difference_in_changes_between_members_as_percent_of_their_mean_size": 56.2}}}]}